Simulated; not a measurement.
{"film": "amorphous In–Ga–Zn oxide (In:Ga:Zn = 2:1:3)", "defect": "an oxygen vacancy", "method": "Plane-wave PAW DFT in VASP 6.6.1, with the potentials In_d, Ga_d_GW, Zn, O and H, at 450 eV, in a periodic amorphous cell of about 72 metal atoms, made self-consistent at the one k-point (¼, ¼, ¼). Each run begins with a rough one in PBEsol, which in a charged cell gives a BRMIX warning, as it starts from neutral atoms. Every run is a single point at a structure that r²SCAN relaxed in our DFT code, in a cell that a learned potential had quenched. A defect's structure is a minimum from a search about one site. It needn't be the lowest there, nor its charge the stable one. The cell has one defect for about 100 O, and a uniform background cancels any charge. Its O are matched to the perfect film's by the least movement, which also names any vacant site, and a distance from the defect is from the nearest of that site and its H. r²SCAN and LAK are meta-GGAs, and HSE06 is a screened hybrid. A quadrupole coupling, as NMR sees it, is C_Q = eQV_zz/h, where V_zz is the largest principal value in size of the electric field gradient at the nucleus, with the atoms at rest and no spin. η is that tensor's asymmetry, from 0 to 1, and near 1 the sign of C_Q means little. Q is 2.85783 for ²H, −25.58 for ¹⁷O, 772 for ¹¹⁵In, 107 for ⁷¹Ga and 122 for ⁶⁷Zn, in mb (Pyykkö, Mol. Phys. 116, 1328, 2018), the last good to 8%. The cores are frozen, so their polarisation is left out. The atoms described are any H, any hydroxyl's O, the nearest metal to any H on metal and, where electrons are trapped, the nearby metal or pair of metals whose spheres gain most s electrons in r²SCAN. Beside an H, those must also match the metals that hold the electrons in our DFT code. If that leaves no O or no metal, the most changed one is added, which is that within 4 Å whose 1s level the defect moves most, up or down. In, Ga and Zn count as bonded to O within 2.65, 2.35 and 2.5 Å, and to H within 2.45, 2.2 and 2.25, and H to O within 1.3. Sites with no such form, which can be most of them, give no value. Two sites that lead to one form count once, and a quantity is over those that have it in all its methods.", "film's_making": "The film is modelled by 7 cubic, periodic and stoichiometric cells of 162 atoms, with no surface and no hydrogen of their own. A learned potential cooled each from a melt, at 10 K/ps from 1,900 to 700 K, at no pressure. 3 more of this film's cells were dropped for beginning to crystallise. r²SCAN relaxed the cells to zero pressure, though a cube keeps a shear stress of about 1 GPa, and aged them: it put a vacancy (neutral, and +2) or a proton at each O, or a hydride beside each metal atom, relaxed, undid that and relaxed again, and kept any form that was over 0.04 eV lower with no O–O or metal–metal bond. A wider search can still find lower ones. A sputtered or ALD film isn't made so, and its structure may differ.", "known_errors": "Against PySCF's r²SCAN with all electrons in 11 small molecules, the gradients at In, Ga and Zn were on average 10 to 12% too small with the usual potentials, and 2 to 4% with semicore ones, which free the next s and p shells. With either they were about 4% too small at O, and 3% too large at H. In four cells of amorphous InGaZnO₄, semicore potentials raised In's by 10%, Ga's by 9% and Zn's by 4%. No value here is corrected for that. In five defects' cells with the usual potentials, a cutoff of 600 eV or four k-points moved an element's in r²SCAN by under 1% on average. No larger cell was tried, and no second code has repeated a film.", "lab_check": "Against seven measured couplings of Zn, Ga and O in crystalline oxides and hydroxides, r²SCAN's median miss was 20%, which misses our bar of 15%, LAK's 20% and HSE06's 18%. r²SCAN's were 20 to 26% too small at three Ga, 43% at the one Zn, and up to 17% too large at three O. With semicore potentials, which we tried afterwards, its median miss was 18%. We found none at In or H, or in a film.", "summary_of": "Quadrupole couplings", "density_g/cm³": 6.06, "cells": 7, "the size of ¹¹⁵In's C_Q at a metal with a share of the trapped electrons at charge 0, in MHz": {"values": 24, "how_many_of_those_are_of_a_form_that": {"leaves a lasting rearrangement of the film": 5, "is shallow in r²SCAN, and may ionise in a larger cell": 7}, "mean": {"r²SCAN": 239, "LAK": 246, "HSE06": 256}, "standard_deviation": {"r²SCAN": 94, "LAK": 94, "HSE06": 98}, "mean_by_the_atom's_neighbours,_or_for_a_hydroxyl's_H_by_its_O's": {"3 O (4 values)": {"r²SCAN": 315, "LAK": 327, "HSE06": 336}, "4 O (15 values)": {"r²SCAN": 226, "LAK": 232, "HSE06": 241}, "5 O (5 values)": {"r²SCAN": 219, "LAK": 226, "HSE06": 235}}}, "the size of ¹¹⁵In's C_Q at the most changed metal within 4 Å at charge +2, in MHz": {"values": 13, "how_many_of_those_are_of_a_form_that": {"lies over another that a wider search found at its site": 1, "leaves a lasting rearrangement of the film": 2}, "mean": {"r²SCAN": 312, "LAK": 308, "HSE06": 331}, "standard_deviation": {"r²SCAN": 138, "LAK": 136, "HSE06": 147}, "least": {"r²SCAN": 120, "LAK": 118, "HSE06": 126}, "most": {"r²SCAN": 638, "LAK": 625, "HSE06": 678}, "mean_by_the_atom's_neighbours,_or_for_a_hydroxyl's_H_by_its_O's": {"4 O (3 values)": {"r²SCAN": 336, "LAK": 332, "HSE06": 358}, "5 O (8 values)": {"r²SCAN": 286, "LAK": 284, "HSE06": 303}}}, "the size of ¹⁷O's C_Q at the most changed O within 4 Å at charge +2, in MHz": {"values": 30, "how_many_of_those_are_of_a_form_that": {"leaves a lasting rearrangement of the film": 10, "lies over another that a wider search found at its site": 6}, "mean": {"r²SCAN": 2.83, "LAK": 2.7, "HSE06": 2.94}, "standard_deviation": {"r²SCAN": 1.37, "LAK": 1.29, "HSE06": 1.42}, "least": {"r²SCAN": 1.02, "LAK": 1.0, "HSE06": 1.06}, "most": {"r²SCAN": 6.19, "LAK": 5.82, "HSE06": 6.43}, "mean_by_the_atom's_neighbours,_or_for_a_hydroxyl's_H_by_its_O's": {"In3Zn (3 values)": {"r²SCAN": 2.0, "LAK": 1.9, "HSE06": 2.1}, "InGaZn2 (5 values)": {"r²SCAN": 2.69, "LAK": 2.58, "HSE06": 2.81}, "InZn3 (7 values)": {"r²SCAN": 2.31, "LAK": 2.2, "HSE06": 2.39}}}, "the size of ¹⁷O's C_Q at the most changed O within 4 Å at charge 0, in MHz": {"values": 27, "how_many_of_those_are_of_a_form_that": {"leaves a lasting rearrangement of the film": 5, "is shallow in r²SCAN, and may ionise in a larger cell": 7}, "mean": {"r²SCAN": 3.09, "LAK": 2.9, "HSE06": 3.22}, "standard_deviation": {"r²SCAN": 1.23, "LAK": 1.12, "HSE06": 1.28}, "least": {"r²SCAN": 1.64, "LAK": 1.54, "HSE06": 1.69}, "mean_by_the_atom's_neighbours,_or_for_a_hydroxyl's_H_by_its_O's": {"In2Ga (3 values)": {"r²SCAN": 3.89, "LAK": 3.6, "HSE06": 4.05}, "In2Zn2 (4 values)": {"r²SCAN": 2.64, "LAK": 2.5, "HSE06": 2.76}, "InGaZn2 (5 values)": {"r²SCAN": 2.37, "LAK": 2.27, "HSE06": 2.49}}}, "the size of ⁶⁷Zn's C_Q at a metal with a share of the trapped electrons at charge 0, in MHz": {"values": 7, "how_many_of_those_are_of_a_form_that": {"is shallow in r²SCAN, and may ionise in a larger cell": 1, "leaves a lasting rearrangement of the film": 2}, "mean": {"r²SCAN": 23.7, "LAK": 24.5, "HSE06": 24.6}, "standard_deviation": {"r²SCAN": 12.5, "LAK": 12.7, "HSE06": 12.7}, "least": {"LAK": 9.0}, "most": {"r²SCAN": 44.4, "LAK": 45.3, "HSE06": 45.6}}, "the size of ⁶⁷Zn's C_Q at the most changed metal within 4 Å at charge +2, in MHz": {"values": 17, "how_many_of_those_are_of_a_form_that": {"leaves a lasting rearrangement of the film": 8, "lies over another that a wider search found at its site": 5}, "mean": {"r²SCAN": 33.8, "LAK": 34.5, "HSE06": 34.6}, "standard_deviation": {"r²SCAN": 13.9, "LAK": 14.2, "HSE06": 14.0}, "least": {"r²SCAN": 15.9, "LAK": 16.2, "HSE06": 16.5}, "most": {"r²SCAN": 58.3, "LAK": 59.2, "HSE06": 58.8}, "mean_by_the_atom's_neighbours,_or_for_a_hydroxyl's_H_by_its_O's": {"3 O (5 values)": {"r²SCAN": 49.0, "LAK": 49.8, "HSE06": 49.9}, "4 O (11 values)": {"r²SCAN": 28.6, "LAK": 29.1, "HSE06": 29.2}}}, "the size of ⁷¹Ga's C_Q at a metal with a share of the trapped electrons at charge 0, in MHz": {"values": 7, "how_many_of_those_are_of_a_form_that": {"is shallow in r²SCAN, and may ionise in a larger cell": 2}, "standard_deviation": {"r²SCAN": 4.8, "LAK": 5.2, "HSE06": 5.0}, "least": {"r²SCAN": 12.0, "LAK": 12.3, "HSE06": 12.6}, "most": {"r²SCAN": 25.1, "LAK": 26.1, "HSE06": 26.0}}}